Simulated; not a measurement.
{"formula": "Ce2PaS6", "space_group": "Immm", "property": "electric field gradients and quadrupole couplings", "method": {"name": "r²SCAN", "program": "dft", "known_error": "In our tests on 74 crystals, none a known magnet or with a U, 83 quadrupole couplings lay typically 10% from the measured ones, but small ones can be far off, and in four salts with nearly degenerate d orbitals Fe's Mössbauer splittings were mostly 1.6 to 3 times too large."}, "notes": ["The gradients are for atoms at rest. Vzz is the tensor's principal value of largest size. A coupling is the size of eQVzz/h, for the isotope's tabulated quadrupole moment Q (Stone, IAEA, INDC(NDS)-0833, 2021). A site's number counts its element's sites in the structure's order.", "Spin–orbit coupling is left out, which can move the gradients at and beside Ce and Pa. In our tests it moved some heavy elements' by next to nothing, and Bi's in Bi₂Se₃ by over half.", "The gradients are those of the magnetic state, whose order, uneven filling of the orbitals or slight distortion can give a site a gradient or an asymmetry that the structure's symmetry forbids. Where it makes a site's atoms differ, the largest is given. An NQR line leaves out the hyperfine field of that order, which would split it.", "The remaining notes are on the crystal's structure and ground state.", "Few compounds of Pa have been made, so a missing competing phase is likelier than usual.", "r²SCAN leaves the 4f electron of trivalent Ce at the Fermi level, which can make an insulator a metal. A partly filled 4f shell has several states in r²SCAN, and a calculation can end in one that is up to 0.1 eV per atom above the lowest.", "r²SCAN can give a metal moments that are too large, or that the real one lacks, and can choose the wrong order."], "caution": "The crystal's structure or ground state is in some doubt; see the notes after the results.", "values": {"sites": {"Ce": {"Vzz_1e21_V_per_m2": null}, "Pa": {"Vzz_1e21_V_per_m2": null}, "S1": {"Vzz_1e21_V_per_m2": 1.31, "asymmetry": 0.69, "Vzz_axis": "along a", "isotope": "33S", "quadrupole_coupling_size_MHz": 2.2, "highest_NQR_line_MHz": 1.18}, "S2": {"Vzz_1e21_V_per_m2": 0.8, "asymmetry": 0.16, "Vzz_axis": "towards a neighbouring Pa", "isotope": "33S", "quadrupole_coupling_size_MHz": 1.34, "highest_NQR_line_MHz": 0.673}}}, "structure": {"cell": {"a": 4.672, "b": 6.592, "c": 13.79}, "sites": [["Ce", "4i", 0, 0, 0.3329], ["Pa", "2a", 0, 0, 0], ["S", "4h", 0, 0.2634, 0.5], ["S", "8l", 0, 0.2459, 0.1612]], "relaxed_in": "r²SCAN", "starting_structure": "a calculated one from the Alexandria database"}, "ground_state": {"method": "r²SCAN", "program": "dft", "energy_above_hull_meV_per_atom": 0, "magnetic_order": "antiferromagnetic", "kind_of_order_is_decided_in_this_method": false}, "notes_on_the_results": {"notes": ["In 10²¹ V/m², Vzz comes out as −0.36 (asymmetry 0.56) at Ce and −6.76 (asymmetry 0.71) at Pa. That isn't given as a value, since the f shell may be partly filled, and this calculation can't be relied on for which of its orbitals are filled.", "By Löwdin's projections, S1's p orbital along the axis of Vzz holds 1.47 electrons, and the two across it 1.52 each on average; S2's p orbital along the axis of Vzz holds 1.50 electrons, and the two across it 1.54 each on average. These counts move charge from anions to cations, so they compare only between sites with like neighbours, and to about 0.03 electron. In our tests an imbalance of under 0.2 electron followed the gradient poorly.", "The remaining notes are on the crystal's structure and ground state.", "The magnetic order is undecided, since the lowest states are too close to rank with confidence."]}, "run_times": {"this_property": ["r²SCAN single point with electric field gradients, 2 runs (18 atoms, spin-polarised): 63 s (216 k-points) and 1.8 min (448 k-points) on 16 vCPUs (Intel Xeon).", "r²SCAN single point (18 atoms, 216 k-points, spin-polarised): 81 s on 16 vCPUs (Intel Xeon).", "Together these used 68 vCPU-minutes."]}}